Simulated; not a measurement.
{"formula": "Sc3Zn9Ga2", "space_group": "Immm", "property": "electric field gradients and quadrupole couplings", "method": {"name": "r²SCAN", "program": "dft", "known_error": "In our tests on 74 crystals, 83 quadrupole couplings of various elements lay typically 10% from the measured ones, and within 25% four times in five, though small ones can be far off."}, "notes": ["The gradients are for atoms at rest. Vzz is the tensor's principal value of largest size. A coupling is the size of eQVzz/h, for the isotope's tabulated quadrupole moment Q (Stone, IAEA, INDC(NDS)-0833, 2021). A site's number counts its element's sites in the structure's order."], "caution": "Some of these results are doubtful; see the notes after them.", "values": {"sites": {"Sc1": {"Vzz_1e21_V_per_m2": -2.64, "asymmetry": 0.21, "isotope": "45Sc", "quadrupole_coupling_size_MHz": 14.1, "highest_NQR_line_MHz": 3.0}, "Sc2": {"Vzz_1e21_V_per_m2": 1.0, "asymmetry": 0.75, "isotope": "45Sc", "quadrupole_coupling_size_MHz": 5.31, "highest_NQR_line_MHz": 1.07}, "Zn1": {"Vzz_1e21_V_per_m2": -1.04, "asymmetry": 0.26, "isotope": "67Zn", "quadrupole_coupling_size_MHz": 3.07, "highest_NQR_line_MHz": 0.911}, "Zn2": {"Vzz_1e21_V_per_m2": 3.55, "asymmetry": 0.97, "isotope": "67Zn", "quadrupole_coupling_size_MHz": 10.5, "highest_NQR_line_MHz": 2.79}, "Zn3": {"Vzz_1e21_V_per_m2": 1.75, "asymmetry": 0.98, "isotope": "67Zn", "quadrupole_coupling_size_MHz": 5.18, "highest_NQR_line_MHz": 1.37}, "Ga": {"Vzz_1e21_V_per_m2": -5.24, "asymmetry": 0.21, "Vzz_axis": "along c", "isotope": "69Ga", "quadrupole_coupling_size_MHz": 21.7, "highest_NQR_line_MHz": 10.9}}}, "structure": {"cell": {"a": 4.087, "b": 9.334, "c": 11.888}, "sites": [["Sc", "2a", 0, 0, 0], ["Sc", "4i", 0, 0, 0.2976], ["Zn", "2d", 0.5, 0, 0.5], ["Zn", "8l", 0, 0.2788, 0.1443], ["Zn", "8l", 0, 0.3709, 0.3447], ["Ga", "4h", 0, 0.1882, 0.5]], "relaxed_in": "r²SCAN", "starting_structure": "a calculated one from the Alexandria database"}, "ground_state": {"method": "r²SCAN", "program": "dft", "energy_above_hull_meV_per_atom": 57, "magnetic_order": "none"}, "notes_on_the_results": {"notes": ["By Löwdin's projections, Ga's p orbital along the axis of Vzz holds 1.24 electrons, and the two across it 1.11 each on average. These counts move charge from anions to cations, so they compare only between sites with like neighbours, and to about 0.03 electron. In our tests an imbalance of under 0.2 electron followed the gradient poorly.", "At Sc1, Sc2, Zn1, Zn2 and Zn3, a coarser mesh of k-points may change the gradient by up to a quarter, or by 0.04 × 10²¹ V/m² where it is small.", "Where the asymmetry is near 1, Vzz's sign and axis say little."]}, "run_times": {"this_property": ["r²SCAN single point with electric field gradients, 2 runs (14 atoms): 15 s (432 k-points) and 27 s (864 k-points) on 16 vCPUs (AMD EPYC).", "r²SCAN single point (14 atoms, 432 k-points): 17 s on 16 vCPUs (AMD EPYC).", "Together these used 16 vCPU-minutes."]}}